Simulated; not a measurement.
{"formula": "CuRhO2", "space_group": "R-3m", "property": "effective masses", "method": {"name": "r²SCAN without spin–orbit coupling or phonons, as the bare bands' conductivity masses, averaged over each edge's carriers at 300 K", "program": "The DFT code and BoltzTraP2 26.3.1", "known_error": "We have no test on the edges of a gap that may lie between d levels, whose masses depend strongly on the functional."}, "notes": ["A carrier's mass is the harmonic mean over directions.", "The distance to the next band is the least at one k-point, among the states within 0.1 eV of the edge.", "Coordinates of k are in the reciprocal axes of the conventional cell.", "The remaining notes are on the crystal's structure and ground state.", "r²SCAN puts Cu's and Ag's filled d levels too high, so such a compound's gap is typically 0.8 to 1.5 eV too narrow, and can close."], "caution": "Some of these results are doubtful; see the notes after them.", "structure": {"cell": {"a": 3.085, "c": 17.023}, "sites": [["Cu", "3a", 0, 0, 0], ["Rh", "3b", 0, 0, 0.5], ["O", "6c", 0, 0, 0.1072]], "relaxed_in": "r²SCAN", "starting_structure": "a measured one from the Crystallography Open Database"}, "values": {"electron_mass_mₑ": 0.59, "electron_masses_by_direction_mₑ": {"in the ab plane": 0.62, "along c": 0.55}, "electron_density_of_states_mass_mₑ": 2.0, "effective_density_of_conduction_states_at_300_K_per_cm3": 7.3e+19, "conduction_bottom_at": "near k = (0, 0.32, 0.95)", "distance_to_the_next_conduction_band_eV": 1.69, "hole_mass_mₑ": 2.3, "hole_masses_by_direction_mₑ": {"in the ab plane": 1.8, "along c": 6.9}, "hole_density_of_states_mass_mₑ": 8.6, "effective_density_of_valence_states_at_300_K_per_cm3": 6.3e+20, "valence_top_at": "near k = (0.27, 0.37, 1)", "distance_to_the_next_valence_band_eV": 0.44}, "ground_state": {"method": "r²SCAN", "program": "dft", "energy_above_hull_meV_per_atom": 0, "magnetic_order": "none"}, "notes_on_the_results": {"notes": ["The gap of these bands, 0.99 eV, is well under HSE06's with spin–orbit coupling, 2.26, but HSE06 can overstate the gaps of such compounds, so either may be the nearer."]}, "run_times": {"this_property": ["r²SCAN single point with band energies, 6 runs (4 atoms, 256 k-points): from 2 s (bands at 132 k-points) to 10 s (bands at 282 k-points) on 4 vCPUs, summing to 29 s.", "BoltzTraP2, band interpolation and Boltzmann transport (4 atoms, 3 bands, 623 irreducible k-points): 10 s on 4 vCPUs (AMD EPYC).", "Together these used 2.6 vCPU-minutes."]}}